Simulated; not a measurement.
{"formula": "CsI", "space_group": "Pm-3m", "property": "the gap in a hybrid whose share of exact exchange follows the crystal's screening", "method": {"name": "a dielectric-dependent hybrid, starting from the crystal as relaxed in r²SCAN+rVV10", "program": "dft", "run_in": "DD-r²SCANH with spin–orbit coupling", "in_general": "DD-r²SCANH is r²SCAN with a share 1/ε∞ of exact exchange at every range. Elements beyond Ni bring spin–orbit coupling, except beside some lanthanides. Zero-point motion, narrowing wide gaps by up to 1 eV, is omitted. Allowing for both, over 39 solids (Riemelmoser et al., 2026, Nat. Commun. 17, 8323) its mean error was 0.1 eV for gaps under 4.5 eV and 0.4 above. HSE06 rivals it only below 2 eV. The DFT code gives the permittivity and the levels, and our own scripts find the band edges among them.", "caveats": ["This hybrid has no fitted number, but its authors chose r²SCAN as its base by agreement with measured band gaps, and this crystal may have been among those compared."]}, "notes": ["That share is the inverse of the electronic permittivity, which by perturbation theory in r²SCAN is 3.20."], "structure": {"cell": {"a": 4.537}, "sites": [["Cs", "1a", 0, 0, 0], ["I", "1b", 0.5, 0.5, 0.5]], "relaxed_in": "r²SCAN+rVV10", "starting_structure": "a measured one from the Crystallography Open Database"}, "values": {"band_gap_by_DD-r²SCANH_in_eV": 6.13, "excess_of_the_least_direct_gap_over_the_band_gap_by_DD-r²SCANH_in_eV": 0, "electronic_permittivity_by_r²SCAN": 3.2}, "notes_on_the_results": {"notes": ["The DFT code calculated the crystal as relaxed in r²SCAN+rVV10, with no atom moved, in the dielectric-dependent hybrid DD-r²SCANH, which here is r²SCAN with 31.3% exact exchange at every range.", "Band gap in DD-r²SCANH, with spin–orbit coupling: 6.13 eV, direct, at Γ. Without the coupling the band gap is 6.39 eV, and indirect."]}, "run_times": {"this_calculation": ["r²SCAN DFPT permittivity and Born charges with their ground state (2 atoms, 5×5×5 k-mesh, 6×6×6 k-mesh for the field's response in a reduced basis): 13 s on 4 vCPUs (Intel Xeon).", "r²SCAN-based global hybrid single point with band energies (2 atoms, 54 k-points, bands at 2 k-points): 12 s on 16 vCPUs (AMD EPYC).", "r²SCAN+SOC single point with band energies (2 atoms, 54 k-points, with a search for the band edges over many further k-points): 11 s on 4 vCPUs (Intel Xeon).", "r²SCAN-based global hybrid+SOC single point with band energies (2 atoms, 54 k-points, bands at 1 k-point): 17 s on 16 vCPUs (Intel Xeon).", "Together these used 9.3 vCPU-minutes."]}}